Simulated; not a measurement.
{"formula": "TiNiRhPt", "space_group": "Pmmm", "property": "optical response and colour of a metal", "method": {"name": "r²SCAN", "program": "dft", "known_error": "In our tests on 21 metals, its reflectance near 633 nm missed the measured one by 4 percentage points in the median, but by 19 to 28 in copper, TiN and AuAl₂, and in an earlier test by 38 in VN."}, "notes": ["The spectrum is that of independent particles, without local fields or spin–orbit coupling. The free electrons' damping isn't calculated, but taken as 0.1 eV. The transitions between bands are smeared by 0.1 eV, and their lifetimes, which would smooth peaks and dips, are left out.", "A reflectance is a flat surface's at normal incidence, and the colour is that of its mirror reflection in daylight. They and ε are means over polarisations. The film is free-standing and has that mean ε, and the sunlight is AM1.5G. The sphere is far smaller than the wavelength, and a value for a range is a mean over photon energy.", "These are the figures of the magnetic order that is given, and can change much with that order. The plasma energy and colour can be far off if the moments are false.", "The lowest plasmon is taken as the first energy at which ε₁ rises through zero with an ε₂ under 2, or under 5 if that zero is sharp. The strongest peak of energy loss can lie far higher. Over 8 eV ε₁ often grazes zero, so the plasmon can be many eV wide, and another zero could have counted. Its energy hasn't been tested against measurement.", "The remaining notes are on the crystal's structure and ground state.", "r²SCAN can give a metal moments that are too large, or that the real one lacks, and can choose the wrong order."], "values": {"unscreened_plasma_energy_of_free_electrons_eV": 3.99, "least_unscreened_plasma_energy_over_polarisations_eV": 3.42, "polarisation_of_plasmon_and_onset": "along c", "lowest_plasmon_eV": 22.36, "interband_onset_eV": null, "reflectance_percent": {"450 nm": 69, "550 nm": 65, "633 nm": 65, "650 nm": 65}, "permittivity_at_633_nm": {"ε1": 13, "ε2": 52}, "interband_ε2": {"0.5 eV": 14, "0.75 eV": 22, "1 eV": 29, "1.25 eV": 34, "1.5 eV": 39, "2 eV": 51, "3 eV": 28, "5 eV": 6.3}, "colour_CIELAB": {"L*": 85, "a*": 1, "b*": -2, "C*": 3}, "sunlight_absorbed_by_an_opaque_piece_percent": 38, "daylight_through_a_10_nm_film_percent": 7, "width_of_hyperbolic_range_eV": 0.0, "absorption_of_a_small_sphere_in_water_um2_per_um3": {"400 to 700 nm": 6.4, "700 to 1350 nm": 2.1}, "mean_interband_ε2_from_800_to_2500_nm": 28}, "structure": {"cell": {"a": 3.651, "b": 3.786, "c": 3.917}, "sites": [["Ti", "1a", 0, 0, 0], ["Ni", "1g", 0, 0.5, 0.5], ["Rh", "1f", 0.5, 0.5, 0], ["Pt", "1d", 0.5, 0, 0.5]], "relaxed_in": "r²SCAN", "starting_structure": "a calculated one from the Alexandria database"}, "ground_state": {"method": "r²SCAN", "program": "dft", "energy_above_hull_meV_per_atom": 0, "magnetic_order": "ferromagnetic"}, "notes_on_the_results": {"notes": ["The free electrons' plasma energy is 3.99 eV (3.4 along a, 4.1 along b and 4.4 along c). The plasmon is given for light polarised along c, where the crystal conducts best. That polarisation's ε₁ first rises through zero at 0.55 eV, but with an ε₂ of 34 that is too damped to count as a plasmon. The lowest zero that is sharp, or has little loss, is the plasmon at 22.36 eV.", "Up to 8 eV, the mean ε₂ of the transitions between bands has a local peak of 53 at 1.9 eV. For light polarised along c, the ε₂ of the transitions between bands is already over 1 at 0.3 eV, the lowest energy that is looked at, so no onset is given. A clear window, in which it stays under 1 just above the plasmon, is looked for only where the plasmon lies under 5 eV.", "At 633 nm, depending on the polarisation, it reflects 68% along a, 63% along b and 65% along c, a contrast of 4 points by the unrounded values.", "The absorption of a small sphere of it in water has no strong, clear peak between 0.5 and 5 eV, but rises to 78 μm² per μm³ by 5 eV. The sphere's plasmon needs ε₁ near −3.5 and a small ε₂.", "From 2.19 eV to 2.55 eV, ε₁ is negative for one polarisation and positive for another, and that is the widest of several such stretches. But to count as hyperbolic it has to be larger in size than ε₂ in both, and no such range is 0.05 eV wide. Within that stretch it comes nearest at 2.30 eV, where ε is −8.5 + 54i along a, 7.5 + 47i along b and 2.5 + 36i along c."]}, "run_times": {"this_property": ["r²SCAN single point with independent-particle optics (4 atoms, 4,004 k-points, 2,002-point k-mesh for the optics, 71 bands, k·p interpolation between the k-points, spin-polarised): 65 s on 16 vCPUs (AMD EPYC)."]}}